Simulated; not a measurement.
{"formula": "CdMnI4", "space_group": "C2/m", "property": "magnetic ground state among collinear orders", "method": {"name": "r²SCAN+U+rVV10 (U = 1.7 eV on Mn)", "program": "dft", "known_error": "On oxides and halides with a U in our tests, it told rightly whether a magnet has a net moment or is an antiferromagnet in 158 of 184, missed measured ordered moments by 0.3 μB on average, and gave an order to 10 of 11 that really have none. Its competing phases and elements may have used any of our builds. Put on one zero, their energies agreed within 0.13 meV per atom in nine of ten, but about one magnetic run in fifty ended in another state."}, "notes": ["The moments are spins alone, and a site's is that within a sphere whose radius is about 0.4 of its atom's shortest bond.", "A label such as I1 counts that element's sites, in the structure's order.", "The values with spin–orbit coupling rest on a further run, with no atom moved and the spins started along c. All the others leave it out.", "In our tests on five chlorides and bromides, the gap in r²SCAN with a U was up to 1.5 eV too narrow.", "With spin–orbit coupling a gap in r²SCAN+U+rVV10 is usually too narrow, so it needn't be nearer the real one than the gap without."], "caution": "Some of these results are doubtful; see the notes after them.", "structure": {"cell": {"a": 15.557, "b": 4.194, "c": 7.28, "beta": 117.92}, "sites": [["Cd", "2a", 0, 0, 0], ["Mn", "2d", 0, 0.5, 0.5], ["I", "4i", 0.1225, 0, 0.7827], ["I", "4i", 0.3761, 0, 0.7031]], "relaxed_in": "r²SCAN+U+rVV10 (U = 1.7 eV on Mn)", "starting_structure": "a calculated one, made by putting other elements into a structure from the Materials Project or the Crystallography Open Database and relaxing it with the learned potential PET-OMat"}, "values": {"magnetic_order": "antiferromagnetic", "kind_of_order_is_decided_in_this_method": true, "net_moment_μB_per_formula_unit": 0.0, "site_moments_μB": {"Mn": [4.64, -4.64], "I1": [0.03, -0.03]}, "with_spin_orbit": {"sizes_of_spin_moments_μB": {"Mn": 4.63}}, "without_it_on_the_same_k_points": {"sizes_of_spin_moments_μB": {"Mn": 4.64}}, "list_of_orders": [{"order": "the ground state's order (spins opposed in none of the Mn–Mn pairs at 4.19 Å, all at 7.28 Å and all at 8.05 Å)", "energy_meV_per_magnetic_atom": -1.6}, {"order": "spins opposed in none of the Mn–Mn pairs at 4.19 Å, none at 7.28 Å and all at 8.05 Å", "energy_meV_per_magnetic_atom": -1.4}, {"order": "spins opposed in none of the Mn–Mn pairs at 4.19 Å, all at 7.28 Å and none at 8.05 Å", "energy_meV_per_magnetic_atom": -1.2}, {"order": "parallel spins", "energy_meV_per_magnetic_atom": 0}, {"order": "spins opposed in all of the Mn–Mn pairs at 4.19 Å, none at 7.28 Å and half at 8.05 Å", "energy_meV_per_magnetic_atom": 0.6}]}, "ground_state": {"method": "r²SCAN+U+rVV10", "program": "dft", "energy_above_hull_meV_per_atom": 3}, "notes_on_the_results": {"notes": ["By their coarse meshes of k-points, the list's energies can be several meV off.", "Spins are parallel out to 4.19 Å, and opposed in all of the Mn–Mn pairs at 7.28 Å and in half at 8.06 Å. The spins form alternating (001) layers, 6.4 Å apart.", "This is the lowest state found from ten collinear starts. The list's distances and energies, per Mn, are from rougher runs with fewer k-points, on the structure relaxed from parallel spins. With the full k-points, and relaxed only where that promised a gain, this state lies 1.5 meV per Mn below parallel spins. Relaxing this order promised next to no gain, so its structure is the one to which the parallel start relaxed. The list leaves out further states, from +1.1 up."]}}